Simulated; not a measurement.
{"formula": "Zn5TeSe4", "space_group": "R3m", "property": "large polarons", "method": {"name": "r²SCAN, by Fröhlich's model and Feynman's solution of it, from the band masses, the Born charges and the vibrations at Γ", "program": "dft", "known_error": "In our tests on six simple semiconductors and halides, the electrons' coupling lay within 20% of the value that follows from measurements in five (listed by Devreese, arXiv:cond-mat/0004497) and was half of it in CuCl (whose measured phonon we took from memory), and holes, edges of d or f bands and compounds of Pb, Bi or Po weren't tested."}, "notes": ["Spin–orbit coupling is left out. Where an edge is made of the levels of Te or Se, other than s levels, it can change that carrier's mass severalfold, and the other values change with the mass.", "Masses are in electron masses, at the polar phonons' energy from each band edge, and α is the Fröhlich coupling. The model leaves out short-range forces, which can trap a carrier whatever its α.", "The remaining notes are on the crystal's structure and ground state.", "With spin–orbit coupling a gap in r²SCAN is usually too narrow, so it needn't be nearer the real one than the gap without."], "caution": "Some of these results are doubtful; see the notes after them.", "values": {"electron_frohlich_coupling": 0.351, "electron_polaron_binding_meV": 10, "electron_polaron_mass_m_e": 0.13, "hole_frohlich_coupling": 0.895, "hole_polaron_binding_meV": 27, "hole_polaron_mass_m_e": 0.83, "mean_longitudinal_polar_phonon_meV": 29}, "structure": {"cell": {"a": 4.072, "c": 49.845}, "sites": [["Zn", "3a", 0, 0, 0], ["Zn", "3a", 0, 0, 0.1946], ["Zn", "3a", 0, 0, 0.398], ["Zn", "3a", 0, 0, 0.593], ["Zn", "3a", 0, 0, 0.7963], ["Te", "3a", 0, 0, 0.6459], ["Se", "3a", 0, 0, 0.049], ["Se", "3a", 0, 0, 0.2439], ["Se", "3a", 0, 0, 0.4473], ["Se", "3a", 0, 0, 0.8456]], "relaxed_in": "r²SCAN", "starting_structure": "a calculated one from the Alexandria database"}, "ground_state": {"method": "r²SCAN", "program": "dft", "energy_above_hull_meV_per_atom": 20, "magnetic_order": "none"}, "notes_on_the_results": {"notes": ["ε∞ is 6.77 and ε₀ is 9.86, and 1/ε∞ − 1/ε₀, as a mean over directions, is 0.0463. The longitudinal polar modes that screen most lie at about 30 meV.", "Electrons, at Γ: the conductivity mass is 0.13, and α uses ⟨√m⟩² = 0.12. Summed over the polar modes, α is 0.35, and with a mean phonon of 29 meV the length √(ħ/2mω) is 32.4 Å. The polaron is bound by 10.3 meV, and its mass is 0.13.", "Holes, at Γ: the conductivity mass is 0.66, and α uses ⟨√m⟩² = 0.81, over 2 bands. Summed over the polar modes, α is 0.89, and with a mean phonon of 29 meV the length √(ħ/2mω) is 12.6 Å. The polaron is bound by 26.6 meV, and its mass is 0.83. With the band's anisotropy, the coupling adds to the polaron's mass, to first order, as α = 1.28 would in a round band. By direction and band, the masses run from about 0.12 to 54 or more, so one mass stands for them only roughly.", "Each band within 0.12 eV of an edge is calculated out to 0.4 Å⁻¹ from it, and interpolated smoothly between the calculated directions. The conductivity mass is from the carriers' mean squared speed in those bands, by Boltzmann's weights. Their kT is set to two fifths of the phonons' energy, so that a parabolic band's current would be carried at that energy.", "For the coupling and the range of masses, a band is taken as a parabola in each direction, which understates α and the polaron's mass where it flattens further out. Where it doesn't reach the phonons' energy, the parabola is fitted where it comes nearest to that, and is rough. In the coupling, a split-off band counts by its Boltzmann factor at 300 K, or is left out if it's over 0.04 eV away and flat in some direction. A polaron's mass is the conductivity mass times the factor that Feynman's whole solution gives for the ellipsoid that best fits its band.", "With so narrow a calculated gap, ε∞ and a light band's mass can be far off, and the polarons' values with them.", "The remaining notes are on the crystal's structure and ground state.", "Without spin–orbit coupling, a narrow gap in r²SCAN of a compound of Sb, Te, Hg or Tl can be too wide as well as too narrow."]}, "run_times": {"this_property": ["r²SCAN DFPT Γ-point phonons, permittivity and Born charges with their ground state (10 atoms, 121 k-points, 289-point k-mesh for the density and further k-points of its own for the field's response): 2.3 min on 16 vCPUs (AMD EPYC).", "r²SCAN single point with band energies, 2 runs (10 atoms, 121 k-points): 34 s (bands at 56 k-points) and 1.9 min (bands at 169 k-points) on 4 vCPUs.", "Together these used 47 vCPU-minutes."]}}